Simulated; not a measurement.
{"formula": "TlMnH2Cl8", "space_group": "C2/m", "property": "electric field gradients and quadrupole couplings", "method": {"name": "r²SCAN+U+rVV10 (U = 1.7 eV on Mn)", "program": "dft", "known_error": "In our tests on 74 crystals, none a known magnet or with a U, 83 quadrupole couplings lay typically 10% from the measured ones, but small ones can be far off, and in four salts with nearly degenerate d orbitals Fe's Mössbauer splittings were mostly 1.6 to 3 times too large."}, "notes": ["The gradients are for atoms at rest. Vzz is the tensor's principal value of largest size. A coupling is the size of eQVzz/h, for the isotope's tabulated quadrupole moment Q (Stone, IAEA, INDC(NDS)-0833, 2021). A site's number counts its element's sites in the structure's order.", "Spin–orbit coupling is left out, which can move the gradients at and beside Tl. In our tests it moved some heavy elements' by next to nothing, and Bi's in Bi₂Se₃ by over half.", "We haven't compared a gradient at Tl with measurement, so the known error doesn't cover it.", "The gradients are those of the magnetic state, whose order, uneven filling of the orbitals or slight distortion can give a site a gradient or an asymmetry that the structure's symmetry forbids. Where it makes a site's atoms differ, the largest is given. An NQR line leaves out the hyperfine field of that order, which would split it.", "Our tests had no ²H.", "The remaining notes are on the crystal's structure and ground state.", "In our tests on five chlorides and bromides, the gap in r²SCAN with a U was up to 1.5 eV too narrow.", "r²SCAN+U+rVV10 can choose the wrong magnetic order, or give one to a crystal that really has none."], "caution": "The crystal's structure or ground state is in some doubt; see the notes after the results.", "values": {"sites": {"Tl": {"Vzz_1e21_V_per_m2": 22.8, "asymmetry": 0.19}, "Mn": {"Vzz_1e21_V_per_m2": 2.32, "asymmetry": 0.06, "isotope": "55Mn", "quadrupole_coupling_size_MHz": 18.5, "highest_NQR_line_MHz": 5.56}, "H": {"Vzz_1e21_V_per_m2": 1.34, "asymmetry": 0.11, "isotope": "2H", "quadrupole_coupling_size_MHz": 0.093, "highest_NQR_line_MHz": 0.072}, "Cl1": {"Vzz_1e21_V_per_m2": 17.1, "asymmetry": 0.66, "Vzz_axis": "at 73° to the line to its nearest atom, an H", "isotope": "35Cl", "quadrupole_coupling_size_MHz": 33.7, "highest_NQR_line_MHz": 18.1}, "Cl2": {"Vzz_1e21_V_per_m2": 20.8, "asymmetry": 0.77, "Vzz_axis": "along c (towards a neighbouring H)", "isotope": "35Cl", "quadrupole_coupling_size_MHz": 41.0, "highest_NQR_line_MHz": 22.5}, "Cl3": {"Vzz_1e21_V_per_m2": -14.7, "asymmetry": 0.77, "Vzz_axis": "at 89° to its shortest bond (to Mn)", "isotope": "35Cl", "quadrupole_coupling_size_MHz": 29.0, "highest_NQR_line_MHz": 15.9}}}, "structure": {"cell": {"a": 10.295, "b": 7.391, "c": 7.235, "beta": 92.91}, "sites": [["Tl", "2a", 0, 0, 0], ["Mn", "2c", 0, 0, 0.5], ["H", "4i", 0.252, 0, 0.7937], ["Cl", "4i", 0.2204, 0, 0.5295], ["Cl", "4i", 0.266, 0, 0.982], ["Cl", "8j", 0.0078, 0.2364, 0.2575]], "relaxed_in": "r²SCAN+U+rVV10 (U = 1.7 eV on Mn)", "starting_structure": "a calculated one from the Alexandria database"}, "ground_state": {"method": "r²SCAN+U+rVV10", "program": "dft", "energy_above_hull_meV_per_atom": 36, "magnetic_order": "antiferromagnetic"}, "notes_on_the_results": {"notes": ["By Löwdin's projections, Cl1's p orbital along the axis of Vzz holds 1.63 electrons, and the two across it 1.89 each on average; Cl2's p orbital along the axis of Vzz holds 1.47 electrons, and the two across it 1.89 each on average; Cl3's p orbital along the axis of Vzz holds 1.95 electrons, and the two across it 1.73 each on average. These counts move charge from anions to cations, so they compare only between sites with like neighbours, and to about 0.03 electron. In our tests such counts followed large changes of a gradient, but not always those of about 10%.", "The remaining notes are on the crystal's structure and ground state.", "The crystal's relaxation moved far from the starting structure.", "The electrons with a U may settle in several states, and this is the lowest that a search found in this cell."]}, "run_times": {"this_property": ["r²SCAN+U+rVV10 single point with electric field gradients (24 atoms, 72 k-points, spin-polarised): 2.8 min on 16 vCPUs (Intel Xeon).", "r²SCAN+U+rVV10 single point (24 atoms, 72 k-points, spin-polarised): 2.4 min on 16 vCPUs (Intel Xeon).", "Together these used 83 vCPU-minutes."]}}